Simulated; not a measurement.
{"subject": "Segregation of B as an interstitial to the coincidence interface of Al3Sc(111) with two sheets of graphene", "series": ["Guests as interstitials at the coincidence interface of Al3Sc(111) with two sheets of graphene, in which the guest changes", "B as an interstitial at the interfaces of Al3Sc (L12), in which the other material or the faces that meet changes"], "method": "Plane-wave PAW r²SCAN+rVV10, at a cutoff of 390 eV, with no spin–orbit coupling, zero-point energy or entropy. The periodic cell has 136 sites and one guest for every 0.87 nm² of the interface, 10.0 Å from its images. Its size is fixed, and its second interface, whose atoms are held, is 15.6 Å away across the Al3Sc. The learned potential PET-MAD proposed forms at the interface from 66 starts. r²SCAN+rVV10 relaxed 6 of those forms, mostly the likeliest to be lowest. The perfect crystal, in a cell of 108 sites, was searched likewise. Throughout, the perfect crystal included, the guest is an added atom. It may prefer another sort of site, which isn't compared here. A guest beside a vacancy wasn't tried, and a large one may lie lower there. Nor was it tried on the sites of the C or inside that, where it may lie lower. Relaxations ran to 0.015 eV/Å, looser than the program's default, on 4 k-points with a Gaussian smearing of 0.25 eV. Each energy is a single point on 28 k-points, at a smearing of 0.15 eV, with a search for lower electronic states, extrapolated to no smearing. In those the program solves a few k-points and interpolates to the rest, which isn't its default, and the search's trials take a coarser mesh. The other cells' meshes are about as dense. The other methods are such single points on r²SCAN+rVV10's lowest structures, scaled to their own volume of Al3Sc: rev-vdW-DF2 (390 eV, lengths × 1.0035) and RPBE+D4 (390 eV, lengths × 0.9961). Neighbours are an element's atoms up to 1.25 times as far as its nearest. A Bader charge is left out where the program warned that the basins are ill-defined. A segregation energy is a form's energy less that of the guest's lowest form in the perfect crystal, so a negative one means that the interface binds it. Whether the guest would dissolve or precipitate isn't tested.", "known_errors": "In our tests on 6 cases at interfaces, twice the area moved the lowest segregation energy by 0.04 eV on average (8% of the mean size, and at most 0.11 eV), and the change in the work of separation by 0.07 eV on average (8% of the mean size, and at most 0.18 eV). Harder searches on other potentials found a form over 0.05 eV lower, in the bulk or at the interface, in none of 20 random cases, and on the faces in 4 of 20. None of those tests had a compound wire or SiO2. An added guest in a conducting compound has many forms. ", "lab_check": "Too few measurements could be compared to pass or fail our segregation energies at interfaces. Against the only one, a loosely measured enthalpy at Al's interface with Al₂O₃, r²SCAN bound the guest too weakly, by 57% of the measured size.", "clean_interface": {"method": "r²SCAN+rVV10", "surface_cells_of_wire_and_partner": [3, 16], "angle_between_their_shortest_lattice_vectors_deg": 30.0, "wire_strain_percent": 0, "partner_principal_strains_percent": [1.8, 1.8], "wire_thickness_A": 15.6, "partner_thickness_A": 7.0, "wire_atoms_in_a_full_layer": 12, "wire_atoms_added_at_the_interface": 0, "wires_outer_layers": [{"atoms": 12, "spacing_from_the_partners_first_layer_A": 3.65}], "pairs_across_the_interface": {"Al-C": {"shortest_A": 3.61}, "Sc-C": {"shortest_A": 3.73}}, "work_of_separation_J_m2": 0.34, "work_of_parting_one_layer_within_the_wire_J_m2": 2.62, "found_by": "learned potentials' searches over translations and the number of the wire's formula units, with the lowest forms relaxed in r²SCAN+rVV10. The orientation and termination were chosen, and the interface was kept sharp."}, "in_the_perfect_crystal": [{"form": "interstitial", "r²SCAN+rVV10": {"nearest_site_of_the_clean_cell_A": 2.04, "guest_to_neighbours_A": {"Al": [2.07, 2.07, 2.07, 2.07], "Sc": [2.21, 2.21]}, "guest_Voronoi_volume_A3": 9.5, "largest_move_of_the_host_A": 0.17, "guest_Bader_charge_e": -3.5}}, {"form": "interstitial", "r²SCAN+rVV10": {"nearest_site_of_the_clean_cell_A": 1.1, "guest_to_neighbours_A": {"Al": [2.02, 2.24, 2.25, 2.25, 2.25]}, "guest_Voronoi_volume_A3": 11.6, "largest_move_of_the_host_A": 0.92, "above_the_lowest_eV": 0.62}}], "at_the_interface": [{"form": "interstitial, 1.5 Å from the plane", "such_places_per_nm2": 3.47, "r²SCAN+rVV10": {"nearest_site_of_the_clean_cell_A": 1.7, "guest_to_neighbours_A": {"Al": [2.07, 2.08, 2.08], "Sc": [2.64, 3.24, 3.24, 3.25]}, "guest_Voronoi_volume_A3": 16.1, "largest_move_of_the_host_A": 0.37, "guest_Bader_charge_e": -2.48, "segregation_energy_eV": -0.98}}, {"form": "near a site of Al, whose atom it has pushed into a hole, 2.4 Å from the plane", "such_places_per_nm2": 3.47, "r²SCAN+rVV10": {"site_without_the_guest": {"neighbours": "6 Al at a mean 2.90 Å, 3 Sc at a mean 2.93 Å and 12 C at a mean 4.26 Å", "Voronoi_volume_A3": 21.3}, "guest_off_that_site_A": 0.75, "guest_to_neighbours_A": {"Al": [2.11, 2.36, 2.36, 2.38, 2.39], "Sc": [2.77, 2.79, 2.8]}, "guest_Voronoi_volume_A3": 13.5, "largest_move_of_the_host_but_for_the_pushed_atom_A": 0.46, "guest_Bader_charge_e": -2.81, "segregation_energy_eV": -0.91}}, {"form": "near a site of Al, whose atom it has pushed into a hole, 2.4 Å from the plane", "such_places_per_nm2": 3.47, "r²SCAN+rVV10": {"site_without_the_guest": {"neighbours": "6 Al at a mean 2.90 Å, 3 Sc at a mean 2.94 Å and 10 C at a mean 4.16 Å", "Voronoi_volume_A3": 21.4}, "guest_off_that_site_A": 0.78, "guest_to_neighbours_A": {"Al": [2.11, 2.36, 2.36, 2.38, 2.38], "Sc": [2.76, 2.79, 2.79]}, "guest_Voronoi_volume_A3": 13.5, "largest_move_of_the_host_but_for_the_pushed_atom_A": 0.47, "guest_Bader_charge_e": -2.83, "segregation_energy_eV": -0.9}}, {"form": "near a site of Al, whose atom it has pushed into a hole, 2.4 Å from the plane", "such_places_per_nm2": 3.47, "r²SCAN+rVV10": {"site_without_the_guest": {"neighbours": "6 Al at a mean 2.90 Å, 3 Sc at a mean 2.94 Å and 10 C at a mean 4.16 Å", "Voronoi_volume_A3": 21.4}, "guest_off_that_site_A": 0.78, "guest_to_neighbours_A": {"Al": [2.11, 2.36, 2.36, 2.38, 2.39], "Sc": [2.76, 2.79, 2.79]}, "guest_Voronoi_volume_A3": 13.5, "largest_move_of_the_host_but_for_the_pushed_atom_A": 0.43, "guest_Bader_charge_e": -2.82, "segregation_energy_eV": -0.9}}, {"form": "interstitial, 2.9 Å from the plane", "such_places_per_nm2": 3.47, "r²SCAN+rVV10": {"nearest_site_of_the_clean_cell_A": 1.92, "guest_to_neighbours_A": {"Al": [2.09, 2.09, 2.12, 2.12], "Sc": [2.21, 2.3]}, "guest_Voronoi_volume_A3": 10.0, "largest_move_of_the_host_A": 0.33, "guest_Bader_charge_e": -3.42, "segregation_energy_eV": -0.75}}], "lowest_form": {"segregation_energy_eV": {"r²SCAN+rVV10": -0.98, "rev-vdW-DF2": -0.71, "RPBE+D4": -0.76}, "agreement": "The methods agree on the sign. In r²SCAN+rVV10, rev-vdW-DF2 and RPBE+D4 the interface binds the guest. They span 0.27 eV, or 28% of the largest."}, "structure": {"about": "The lowest form at the interface, relaxed in r²SCAN+rVV10, in Å, from the guest outwards. The interface is normal to z.", "cell": [[8.655, 4.997, 0.0], [-8.655, 4.997, 0.0], [0.0, 0.0, 22.606]], "atoms": "B 0.00 0.00 0.00; Al 0.00 -2.05 -0.34; Al -1.77 1.03 -0.33; Al 1.77 1.03 -0.33; Sc 0.00 0.00 -2.64; Sc -2.79 -1.60 -0.40; Sc 2.79 -1.60 -0.40; Sc 0.00 3.23 -0.40; C -0.49 -0.19 3.35; C 0.95 -0.19 3.35; C -1.21 1.06 3.35; C -1.21 -1.44 3.34; C 1.67 1.06 3.35; Al -1.43 -2.52 -2.74; Al 1.43 -2.52 -2.74; Al -2.90 0.03 -2.74; Al -1.47 2.51 -2.74; Al 2.91 0.03 -2.74; Al 1.48 2.51 -2.74; C 1.67 -1.44 3.34; C -0.49 2.31 3.35; C 0.95 2.31 3.35; C -0.49 -2.69 3.34; C -2.65 1.06 3.34; C 0.95 -2.69 3.34; C -2.65 -1.44 3.32; Al -4.41 0.87 -0.29; Al 4.41 0.87 -0.30; C 3.12 1.06 3.34; C -3.37 -0.19 3.33; C 3.12 -1.44 3.33; C -1.21 3.56 3.35; C 3.84 -0.19 3.34; C 1.68 3.56 3.36; C -3.37 2.31 3.34; C -1.21 -3.94 3.35; Al -1.42 -0.82 -5.10; Al 0.01 1.65 -5.10; Al 1.43 -0.82 -5.10; C 1.68 -3.94 3.35; C -3.37 -2.69 3.33; C 3.84 2.31 3.34; Al 0.00 -4.99 -2.71; Al -4.33 -2.50 -2.71; Al 4.33 -2.50 -2.72; C 3.84 -2.69 3.33; C -4.82 -0.19 3.34; Al -5.69 -1.60 -0.28; Al 5.70 -1.60 -0.28; Sc 0.00 -3.34 -5.12; Sc -2.89 1.67 -5.12; Sc 2.90 1.67 -5.12; C 5.28 -0.19 3.34; Sc -5.77 0.00 -2.85; Sc 5.77 0.00 -2.84; C -5.54 1.06 3.35; C -5.54 -1.44 3.35; C 0.01 0.83 6.68; C 0.73 -0.42 6.68; Al -2.88 -3.32 -5.13; Al -4.31 -0.83 -5.13; Al -1.43 4.16 -5.13; Al 2.88 -3.32 -5.14; Al 1.44 4.16 -5.14; Al 4.33 -0.83 -5.14; C -1.43 0.82 6.68; C 0.01 -1.67 6.68; C 6.00 1.06 3.34; C -2.15 -0.42 6.66; C -1.43 -1.67 6.66; C 6.00 -1.44 3.34; C 0.73 2.08 6.69; C 2.18 -0.43 6.69; Al -7.20 0.75 -0.29; Al 7.20 0.75 -0.29; C -2.15 2.07 6.69; C 2.18 2.07 6.69; C 2.90 0.82 6.69; C 0.73 -2.92 6.69; C 0.01 3.32 6.69; C 2.90 -1.67 6.68; C -3.59 -0.42 6.66; C -2.15 -2.92 6.66; C -1.43 3.33 6.69; C 2.18 -2.92 6.69; Al -1.43 0.83 -7.47; Al 1.44 0.83 -7.47; Al 0.01 -1.66 -7.47; C -3.59 2.07 6.69; C 0.01 -4.17 6.69; C -4.32 0.82 6.68; C 4.34 0.83 6.68; C -4.31 -1.67 6.66; C -3.59 -2.92 6.66; C 0.73 4.57 6.69; C 4.34 -1.67 6.69; Sc -2.88 -1.67 -7.49; Sc 0.01 3.33 -7.49; Sc 2.89 -1.67 -7.49; C 5.06 -0.42 6.68; C -7.70 -0.19 3.36; Al -4.32 0.83 -7.49; Al -2.88 3.33 -7.49; Al -1.43 -4.16 -7.49; Al 1.44 -4.16 -7.49; Al 4.33 0.83 -7.49; Al 2.89 3.33 -7.49; C 8.17 -0.19 3.35; C -5.76 0.82 6.68; C -5.76 -1.67 6.68; C -6.48 -0.42 6.68; C 6.50 -0.42 6.68; Sc 0.01 0.00 -9.81; C 7.22 0.83 6.68; Al -2.87 -0.03 -9.87; Al -1.45 -2.49 -9.88; Al -1.41 2.51 -9.88; Al 2.89 -0.03 -9.88; Al 1.43 2.51 -9.88; Al 1.47 -2.49 -9.88; Al 0.01 1.69 10.29; Al 1.48 -0.85 10.29; Al -1.46 -0.86 10.30; Sc -2.87 1.66 10.43; Sc 2.90 1.66 10.43; Sc 0.01 -3.34 10.43; Al 0.01 4.97 -9.88; Al -4.30 -2.49 -9.88; Al 4.32 -2.49 -9.88; Al -1.41 4.14 10.29; Al 1.43 4.14 10.29; Al -4.29 -0.86 10.30; Al 2.89 -3.31 10.29; Al 4.32 -0.86 10.29; Al -2.87 -3.31 10.30; Sc -5.76 0.00 -9.82; Sc 5.78 0.00 -9.82"}, "run_times": ["r²SCAN+rVV10 stresses of the perfect crystal, for its lattice, in the DFT code (4 atoms): 7 s on 16 vCPUs (AMD EPYC).", "relaxations with the learned potential PET-MAD, which propose the guest's sites, 2 runs (108 to 136 atoms): 180 to 652 s each on 16 vCPUs (AMD EPYC).", "r²SCAN+rVV10 relaxation, 15 runs (108 to 137 atoms): 70 to 820 s each on 8 vCPUs (AMD EPYC, Intel Xeon).", "r²SCAN+rVV10 single point, with a search for lower electronic states, in the DFT code, 3 runs (108 to 109 atoms): 279 to 335 s each on 8 vCPUs (AMD EPYC, Intel Xeon).", "rev-vdW-DF2 stresses of the perfect crystal, for its lattice, in the DFT code (4 atoms): 7 s on 16 vCPUs (AMD EPYC).", "rev-vdW-DF2 single point, with a search for lower electronic states, in the DFT code, 2 runs (108 to 109 atoms): 263 to 362 s each on 8 vCPUs (Intel Xeon).", "RPBE+D4 stresses of the perfect crystal, for its lattice, in the DFT code (4 atoms): 8 s on 16 vCPUs (AMD EPYC).", "RPBE+D4 single point, with a search for lower electronic states, in the DFT code, 2 runs (108 to 109 atoms): 75 to 99 s each on 8 vCPUs (AMD EPYC, Intel Xeon).", "r²SCAN+rVV10 single point, with a search for lower electronic states, in the DFT code (136 atoms): 21 s on one H200.", "r²SCAN+rVV10 single point, with a search for lower electronic states, in the DFT code, 5 runs (137 atoms): 176 to 244 s each on 16 vCPUs (AMD EPYC, Intel Xeon).", "rev-vdW-DF2 single point, with a search for lower electronic states, in the DFT code (137 atoms): 193 s on 16 vCPUs (Intel Xeon).", "rev-vdW-DF2 single point, with a search for lower electronic states, in the DFT code (136 atoms): 15 s on one H200.", "RPBE+D4 single point, with a search for lower electronic states, in the DFT code (137 atoms): 183 s on 16 vCPUs (AMD EPYC).", "RPBE+D4 single point, with a search for lower electronic states, in the DFT code (136 atoms): 15 s on one H200."]}